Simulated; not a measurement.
{"formula": "Pt2TaGa", "space_group": "P6_3/mmc", "property": "Bader charges", "method": {"name": "r²SCAN, with Bader's analysis of the density", "program": "our DFT code", "known_error": "In our tests on over 100 crystals, our DFT code's and VASP's mean charges of an element differed by 0.01 e in the median, and by about 0.3 e at most, in perchlorates, where our DFT code's match a calculation with all the electrons."}, "notes": ["A Bader charge is not an oxidation state: in a salt it's usually smaller, and in an alloy it also counts how the atoms share the space.", "Our own script averages the atoms' charges, and gives any maximum of the density on a bond between two like atoms of a non-metal or metalloid to those atoms.", "Electrons between the atoms, as in an electride, count as an atom's unless the density has a maximum there.", "The values leave out spin–orbit coupling."], "structure": {"cell": {"a": 4.251, "c": 8.332}, "sites": [["Pt", "4f", "1/3", "2/3", 0.5883], ["Ta", "2c", "1/3", "2/3", 0.25], ["Ga", "2a", 0, 0, 0]], "relaxed_in": "r²SCAN", "starting_structure": "a calculated one from the Alexandria database"}, "values": {"mean_charges_e": {"Pt": -1.2, "Ta": 1.71, "Ga": 0.69}, "mean_basin_volumes_Å3": {"Pt": 19.7, "Ta": 13.8, "Ga": 12.0}}, "ground_state": {"method": "r²SCAN", "program": "our DFT code", "energy_above_hull_meV_per_atom": 89, "magnetic_order": "none"}, "run_times": {"this_property": ["Our DFT code, r²SCAN single point with Bader charges (8 atoms, 864 k-points): 16 s on 4 vCPUs (AMD EPYC)."]}}